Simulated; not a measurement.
{"formula": "Cr2Ge2O7", "space_group": "C2/m", "property": "magnetic ground state among collinear orders", "method": {"name": "r²SCAN+U (U = 1 eV on Cr)", "program": "dft", "known_error": "On oxides and halides with a U in our tests, it told rightly whether a magnet has a net moment or is an antiferromagnet in 158 of 184, missed measured ordered moments by 0.3 μB on average, and gave an order to 10 of 11 that really have none. Its competing phases and elements may have used any of our builds. Put on one zero, their energies agreed within 0.13 meV per atom in nine of ten, but about one magnetic run in fifty ended in another state."}, "notes": ["The moments are spins alone, and a site's is that within a sphere whose radius is about 0.4 of its atom's shortest bond.", "In our tests on oxides, the gap in r²SCAN with a U missed measured ones by 0.5 eV on average, and was about as often too wide as too narrow."], "caution": "Some of these results are doubtful; see the notes after them.", "structure": {"cell": {"a": 6.117, "b": 8.573, "c": 4.868, "beta": 100.62}, "sites": [["Cr", "4g", 0, 0.3144, 0], ["Ge", "4i", 0.2485, 0, 0.3932], ["O", "2c", 0, 0, 0.5], ["O", "4i", 0.4208, 0, 0.7359], ["O", "8j", 0.2389, 0.1747, 0.2016]], "relaxed_in": "r²SCAN+U (U = 1 eV on Cr)", "starting_structure": "a calculated one from the Alexandria database"}, "values": {"magnetic_order": "antiferromagnetic", "kind_of_order_is_decided_in_this_method": true, "net_moment_μB_per_formula_unit": 0.0, "site_moments_μB": {"Cr": [2.47, -2.47]}, "list_of_orders": [{"order": "the ground state's order (spins opposed in none of the Cr–Cr pairs at 3.18 Å, all at 3.25 Å and all at 4.87 Å)", "energy_meV_per_magnetic_atom": -7.6}, {"order": "spins opposed in none of the Cr–Cr pairs at 3.18 Å, all at 3.25 Å and none at 4.87 Å", "energy_meV_per_magnetic_atom": -7.0}, {"order": "spins opposed in all of the Cr–Cr pairs at 3.18 Å, all at 3.25 Å and all at 4.87 Å", "energy_meV_per_magnetic_atom": -5.9}, {"order": "spins opposed in all of the Cr–Cr pairs at 3.18 Å, all at 3.25 Å and none at 4.87 Å", "energy_meV_per_magnetic_atom": -5.6}, {"order": "parallel spins", "energy_meV_per_magnetic_atom": 0}]}, "ground_state": {"method": "r²SCAN+U", "program": "dft", "energy_above_hull_meV_per_atom": 111}, "notes_on_the_results": {"notes": ["By their coarse meshes of k-points, the list's energies can be several meV off.", "Spins are parallel out to 3.18 Å, and opposed in all of the Cr–Cr pairs at 3.25 Å.", "This is the lowest state found from 13 collinear starts. The list's distances and energies, per Cr, are from rougher runs with fewer k-points, on the structure relaxed from parallel spins. With the two compared states relaxed and with the full k-points, this state lies 7.9 meV per Cr below parallel spins. The list leaves out further states, from −5.2 up."]}}